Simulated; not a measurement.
{"formula": "BaFe2(PO4)2", "space_group": "P1", "property": "a calculation that gave no result", "of": {"calculation": "a core-hole calculation", "settings": {"element": "O", "functional": "r2scan+u"}}, "method": {"name": "a core-hole calculation in r²SCAN+U, for the crystal as relaxed in r²SCAN+U (U = 2.5 eV on Fe)", "program": "dft"}, "notes": ["The remaining notes are on the crystal's structure and ground state.", "In our tests on oxides, the gap in r²SCAN with a U missed measured ones by 0.5 eV on average, and was about as often too wide as too narrow.", "r²SCAN+U can choose the wrong magnetic order, or give one to a crystal that really has none.", "With a U, an order of the d orbitals can distort a crystal far more than it really does."], "structure": {"cell": {"a": 4.882, "b": 4.887, "c": 8.27, "alpha": 73.25, "beta": 73.7, "gamma": 60.16}, "sites": [["Ba", "1a", 0, 0, 0], ["Fe", "1a", 0.1728, 0.1665, 0.4898], ["Fe", "1a", 0.8265, 0.8405, 0.5106], ["P", "1a", 0.4232, 0.4301, 0.7279], ["P", "1a", 0.5822, 0.5792, 0.2728], ["O", "1a", 0.1552, 0.4438, 0.6528], ["O", "1a", 0.2579, 0.853, 0.3394], ["O", "1a", 0.3497, 0.3614, 0.9215], ["O", "1a", 0.4347, 0.7567, 0.6679], ["O", "1a", 0.5769, 0.2495, 0.3419], ["O", "1a", 0.6369, 0.6411, 0.0791], ["O", "1a", 0.7536, 0.1609, 0.665], ["O", "1a", 0.8579, 0.5733, 0.3352]], "relaxed_in": "r²SCAN+U (U = 2.5 eV on Fe)", "starting_structure": "a calculated one from the Materials Project"}, "ground_state": {"method": "r²SCAN+U", "program": "dft", "energy_above_hull_meV_per_atom": 0, "magnetic_order": "antiferromagnetic"}, "notes_on_the_results": {"notes": ["The DFT code gave no binding energy, since with the hole the supercell's moments or occupations changed by more than it allows for a hole.", "The remaining notes are on the crystal's structure and ground state.", "The crystal's relaxation began in space group R-3 with 13 atoms in the primitive cell, and didn't keep that symmetry."]}, "run_times": {"this_calculation": ["r²SCAN+U single point (26 atoms, 16 k-points, spin-polarised): 32 s on 4 vCPUs (AMD EPYC).", "PBEsol+U DFPT permittivity and Born charges with their ground state (26 atoms, 36 k-points, 96-point k-mesh for the field's response in a reduced basis, spin-polarised): 5.3 min on 16 vCPUs (AMD EPYC).", "pydefect, image-charge correction: 2 s on 4 vCPUs (AMD EPYC).", "r²SCAN+U ΔSCF core-level binding energy from a ground state and a core-hole run, with its final state rejected (52 atoms, 8 k-points, spin-polarised): 7.6 min on 16 vCPUs (AMD EPYC).", "Together these used 3.5 vCPU-hours."]}}